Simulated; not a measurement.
{"formula": "SnSe", "space_group": "Cmcm", "property": "Bader charges", "method": {"name": "r²SCAN+rVV10, with Bader's analysis of the density", "program": "our DFT code", "known_error": "In our tests on over 100 crystals, our DFT code's and VASP's mean charges of an element differed by 0.01 e in the median, and by about 0.3 e at most, in perchlorates, where our DFT code's match a calculation with all the electrons."}, "notes": ["A Bader charge is not an oxidation state: in a salt it's usually smaller, and in an alloy it also counts how the atoms share the space.", "Our own script averages the atoms' charges, and gives any maximum of the density on a bond between two like atoms of a non-metal or metalloid to those atoms.", "The values leave out spin–orbit coupling.", "The remaining notes are on the crystal's structure and ground state.", "A real form can lie above another if it is made at high pressure or temperature. DFT can also misrank two forms, as r²SCAN puts rutile above anatase, and hcp Co above bcc."], "caution": "The crystal's structure or ground state is in some doubt; see the notes after the results.", "structure": {"cell": {"a": 4.249, "b": 11.787, "c": 4.224}, "sites": [["Sn", "4c", 0, 0.1252, 0.25], ["Se", "4c", 0, 0.3547, 0.25]], "relaxed_in": "r²SCAN+rVV10", "starting_structure": "a calculated one from the Materials Project"}, "values": {"mean_charges_e": {"Sn": 0.91, "Se": -0.91}, "mean_basin_volumes_Å3": {"Sn": 23.4, "Se": 29.5}}, "ground_state": {"method": "r²SCAN+rVV10", "program": "our DFT code", "energy_above_hull_meV_per_atom": 20, "magnetic_order": "none"}, "notes_on_the_results": {"notes": ["The remaining notes are on the crystal's structure and ground state.", "The crystal lies 20 meV per atom above another structure of this formula, one from the Materials Project in space group Pnma.", "In r²SCAN+rVV10, a gap as narrow as this crystal's is often half the real one, or less."]}, "run_times": {"this_property": ["Our DFT code, r²SCAN+rVV10 single point with Bader charges (4 atoms, 420 k-points): 10 s on 4 vCPUs (AMD EPYC)."]}}